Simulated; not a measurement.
{"formula": "NbV4W", "space_group": "F-43m", "property": "relaxed structure and formation energy", "method": {"name": "r²SCAN", "program": "dft", "known_error": "On alloys and other crystals with few anions or none in our tests, it missed measured formation enthalpies by 0.05 eV per atom and volumes by 1.5% on average. Its competing phases and elements may have used one too. Put on one zero, their energies agreed within 0.13 meV per atom in nine of ten, but about one magnetic run in fifty ended in another state."}, "notes": ["A learned potential took the relaxation's first steps, and DFT finished it. No distortion of lower symmetry was looked for, except any that an order of spins or orbitals brings, so the crystal may be unstable against one.", "The values with spin–orbit coupling rest on a further run, with no atom moved. All the others leave it out.", "The hull is built from a list of measured and predicted phases of these elements, in the same method. Most of those were relaxed by a learned potential and then loosely by DFT, which in a few left the potential's cell as it was.", "In our tests the cohesive energies of 22 transition metals missed by 0.4 eV per atom on average, and a compound carries its elements' errors in proportion.", "The states at the Fermi level are averaged over about 0.1 eV.", "The formation energy is relative to bcc Nb, bcc V and bcc W.", "Our list of phases has no other structure of this formula, so none was compared."], "values": {"formation_energy_eV_per_atom": -0.08, "energy_above_hull_meV_per_atom": 0, "cohesive_energy_eV_per_atom": 5.59, "band_gap_eV": 0.0, "states_at_fermi_level_per_eV_per_atom": 0.26, "unenhanced_sommerfeld_coefficient_mJ_per_K2_per_mol_of_atoms": 0.61, "density_g_per_cm3": 9.14, "volume_Å3_per_atom": 14.56, "magnetic_order": "none", "formation_energy_with_spin_orbit_eV_per_atom": -0.075, "band_gap_with_spin_orbit_eV": 0.0, "states_at_fermi_level_with_spin_orbit_per_eV_per_atom": 0.27, "dimensions_of_bonding": 3, "is_polar": false, "nearest_neighbours_Å": {"V–V": 2.49, "Nb–V": 2.92, "V–W": 2.92}, "neighbours": {"Nb": "12 V at 2.92 Å and 4 W at 3.05 Å", "V": "6 V at 2.49 Å, 3 Nb at 2.92 Å and 3 W at 2.92 Å [icosahedron]", "W": "12 V at 2.92 Å and 4 Nb at 3.05 Å"}, "lowest_mixture_of_other_formulas": [{"formula": "Nb3V8W", "space_group": "P3m1", "share_of_atoms": 0.667, "formation_energy_eV_per_atom": -0.064, "structure_is_from": "OQMD"}, {"formula": "V2W", "space_group": "P-3m1", "share_of_atoms": 0.333, "formation_energy_eV_per_atom": -0.06, "structure_is_from": "Alexandria"}], "energy_above_that_mixture_meV_per_atom": -17}, "structure": {"cell": {"a": 7.043}, "sites": [["Nb", "4a", 0, 0, 0], ["V", "16e", 0.625, 0.625, 0.625], ["W", "4c", 0.25, 0.25, 0.25]], "relaxed_in": "r²SCAN", "before_relaxation": {"source": "a calculated one from the Open Quantum Materials Database", "space_group": "F-43m", "cell": {"a": 7.048}, "sites": [["Nb", "4a", 0, 0, 0], ["V", "16e", 0.625, 0.625, 0.625], ["W", "4c", 0.25, 0.25, 0.25]]}}, "notes_on_the_results": {"notes": ["The relaxed crystal is itself among the listed phases, one from OQMD.", "No lower state came from starting with parallel or opposed spins."]}, "run_times": {"relaxation_and_ground_state": ["The learned potential PET-OMat, first guess at the structure, which DFT may not use (6 atoms): 10 s on 4 vCPUs (Intel Xeon).", "r²SCAN single point, 12 runs: from 6 s (6 atoms, 8×8×8 k-mesh, light settings) to 41 s (12 atoms, 216 k-points, spin-polarised, light settings) on 4 vCPUs, summing to 3.7 min.", "r²SCAN relaxation (6 atoms, 432 k-points, 5 steps): 12 s on 4 vCPUs (AMD EPYC).", "r²SCAN single point with band energies (6 atoms, 8×8×8 k-mesh, bands at 96 k-points): 14 s on 4 vCPUs (Intel Xeon).", "r²SCAN single point with density of states (6 atoms, 6×6×6 k-mesh, 12×12×12 k-mesh for the density of states): 9 s on 4 vCPUs (AMD EPYC).", "r²SCAN+SOC single point with density of states (6 atoms, 6×6×6 k-mesh, 12×12×12 k-mesh for the density of states): 10 s on 16 vCPUs (AMD EPYC).", "Together these used 20 vCPU-minutes."]}}